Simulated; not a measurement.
{"formula": "Ca2LaNbO6", "space_group": "P2_1/c", "property": "orbital make-up of the electronic states", "method": {"name": "r²SCAN, with Löwdin's projections of the states", "program": "our DFT code", "known_error": "In our tests on 61 crystals, our DFT code and VASP agreed within 0.05 eV on a centre and 1 point on a share nine times in ten, but another choice of orbitals often changes a share by 10 to 60% of itself, and typically moves a centre by 0.1 eV, or by 0.3 for an early metal's d and 0.7 for a metal's p."}, "notes": ["Our DFT code projects the states on free atoms' orbitals, made orthogonal by Löwdin's method, and our own script averages over energy, so counts and shares are approximate.", "A shell's centre is the mean energy of the middle 80% of its filled states, over all its element's atoms, and its marks are the means around their 10% and 90% points. Its count includes its share of the bonds, so a formally empty shell has one too.", "What a shell has below the lowest energy that is counted, as in the 2s bands of N, O and F, is left out, so its count can be short.", "Energies are from the valence-band top, and states are counted down to −12 eV. A shell may have gaps between its marks, so its centre is a mean and needn't be a level. Weight in a distant band can pull a mark far out, and the centre too.", "The shares of the highest filled and the lowest empty state are means over any states that are degenerate with them. Those within 0.3 eV can differ, since a flatter band nearby can outweigh that state.", "The rest of the states lies in shells that aren't named, such as most elements' outer s, or in no orbital, as between the atoms. Most metals' empty p shells aren't projected on, so their neighbours' counts and shares take in part of that weight.", "The empty d shell of Ca is projected on for the shares, and not for the counts.", "The d shells of Ca and La are wide enough to take in part of the neighbours' states, so their weight in the filled states can be too high.", "The f shell of La is empty in the free atom, so its count is mixed in from other states, and its weight in the filled states depends much on the projection.", "The remaining notes are on the crystal's structure and ground state.", "The crystal lies 68 meV per atom above another structure of this formula, one built by analogy with a form of Ca₂NdNbO₆, in space group Pc.", "In a wide-gap oxide of Ti, V, Nb, Ta, Mo or W, the gap in r²SCAN is typically 0 to 15% below the measured edge of absorption, by our tests."], "structure": {"cell": {"a": 5.643, "b": 5.998, "c": 10.029, "beta": 124.75}, "sites": [["Ca", "4e", 0.244, 0.0496, 0.7332], ["La", "2a", 0, 0, 0], ["Nb", "2d", 0.5, 0, 0.5], ["O", "4e", 0.1541, 0.0779, 0.2774], ["O", "4e", 0.2485, 0.6658, 0.0441], ["O", "4e", 0.4243, 0.2243, 0.087]], "relaxed_in": "r²SCAN", "starting_structure": "a calculated one from the Open Quantum Materials Database"}, "values": {"filled_shells": {"La 5d": {"electrons_per_atom": 1.2, "centre_eV": -2.36, "lower_mark_eV": -3.7, "upper_mark_eV": -0.9}, "La 4f": {"electrons_per_atom": 0.3, "centre_eV": -1.24, "lower_mark_eV": -3.0, "upper_mark_eV": -0.3}, "Nb 4d": {"electrons_per_atom": 2.5, "centre_eV": -3.26, "lower_mark_eV": -3.8, "upper_mark_eV": -2.4}, "O 2p": {"electrons_per_atom": 5.0, "centre_eV": -1.66, "lower_mark_eV": -3.4, "upper_mark_eV": -0.4}}, "shares_within_0.3_eV_of_the_valence_band_top_percent": {"O 2p": 93, "Ca 3d": 2, "La 4f": 1, "La 5d": 1, "the rest": 3}, "shares_within_0.3_eV_of_the_conduction_band_bottom_percent": {"Nb 4d": 63, "La 5d": 15, "O 2p": 12, "Ca 3d": 5, "La 4f": 1, "the rest": 4}, "shares_of_the_highest_filled_state_percent": {"O 2p": 94, "La 4f": 2, "Ca 3d": 1, "Nb 4d": 1, "the rest": 3}, "shares_of_the_lowest_empty_state_percent": {"Nb 4d": 65, "La 5d": 20, "O 2p": 8, "Ca 3d": 3, "the rest": 4}}, "ground_state": {"method": "r²SCAN", "program": "our DFT code", "energy_above_hull_meV_per_atom": 68, "magnetic_order": "none"}, "run_times": {"this_property": ["Our DFT code, r²SCAN single point with density of states, 2 runs (20 atoms, 75 k-points, 700-point k-mesh for the density of states): 34 to 78 s each on 16 vCPUs (Intel Xeon).", "Of these, the runs added for the analysis of the shells (methods run: r²SCAN) used 21 vCPU-minutes.", "Of these, the runs added for the analysis of the band edges (methods run: r²SCAN) used 9.1 vCPU-minutes.", "A calculation may also rest on runs that weren't added for it."]}}